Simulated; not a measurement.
{"formula": "ZrCl2", "space_group": "R3m", "property": "relaxed structure and formation energy", "method": {"name": "r²SCAN+rVV10", "program": "dft", "known_error": "On layered crystals in our tests, it missed measured formation enthalpies by 0.08 eV per atom and volumes by 1.9% on average. Its competing phases and elements may have used any of our builds. Put on one zero, their energies agreed within 0.13 meV per atom in nine of ten, but about one magnetic run in fifty ended in another state."}, "notes": ["A learned potential took the relaxation's first steps, and DFT finished it. No distortion of lower symmetry was looked for, except any that an order of spins or orbitals brings, so the crystal may be unstable against one.", "The hull is built from a list of measured and predicted phases of these elements, in the same method. Most of those were relaxed by a learned potential and then loosely by DFT, which in a few left the potential's cell as it was.", "In our tests the cohesive energies of 22 transition metals missed by 0.4 eV per atom on average, and a compound carries its elements' errors in proportion.", "A label such as Cl1 counts that element's sites, in the structure's order."], "caution": "Some of these results are doubtful; see the notes after them.", "structure": {"cell": {"a": 3.389, "c": 19.378}, "sites": [["Zr", "3a", 0, 0, 0], ["Cl", "3a", 0, 0, 0.245], ["Cl", "3a", 0, 0, 0.4217]], "relaxed_in": "r²SCAN+rVV10", "before_relaxation": {"source": "a measured one from the Crystallography Open Database", "space_group": "R3m", "cell": {"a": 3.382, "c": 19.38}, "sites": [["Zr", "3a", 0, 0, 0], ["Cl", "3a", 0, 0, 0.246], ["Cl", "3a", 0, 0, 0.421]]}}, "values": {"formation_energy_eV_per_atom": -2.04, "energy_above_hull_meV_per_atom": 0, "cohesive_energy_eV_per_atom": 4.91, "band_gap_eV": 1.02, "gap_is_direct": false, "least_direct_gap_eV": 1.57, "density_g_per_cm3": 4.19, "volume_Å3_per_atom": 21.42, "magnetic_order": "none", "dimensions_of_bonding": 2, "is_polar": true, "nearest_neighbours_Å": {"Zr–Cl": 2.6}, "neighbours": {"Zr": "6 Cl at 2.60 Å and 6 Zr at 3.39 Å [ZrCl₆ trigonal prism]", "Cl1": "3 Zr at 2.60 Å", "Cl2": "3 Zr at 2.60 Å"}, "lowest_mixture_of_other_formulas": [{"formula": "ZrCl3", "space_group": "P-1", "share_of_atoms": 0.667, "formation_energy_eV_per_atom": -2.112, "structure_is_from": "the Materials Project"}, {"formula": "ZrCl", "space_group": "R-3m", "share_of_atoms": 0.333, "formation_energy_eV_per_atom": -1.587, "structure_is_from": "the Materials Project"}], "energy_above_that_mixture_meV_per_atom": -103}, "measured": ["Measured at an unlisted temperature: a = 3.382 Å and c = 19.380 Å (Vestnik Moskovskogo Universiteta, Khimiya 14, 67, 1973; COD 1530902). The relaxed volume is 0.4% larger. In the measured cell, the relaxed fractional coordinates put every atom within 0.02 Å of its measured place.", "Measured on ZrCl2 (phase not stated): formation enthalpy -502 kJ/mol (298.15 K).", "Measured: volume 21.33 Å³/atom (diffraction)."], "notes_on_the_results": {"notes": ["Through its 6 Cl, Zr shares edges with 6 Zr.", "The strongest bonds, judged by their lengths, form layers, and the shortest contact between those is Cl–Cl at 3.61 Å.", "The formation energy is relative to ω-Zr (lower in r²SCAN+rVV10 than its usual form) and Cl₂ molecules.", "Learned potentials relaxed some other structures of this formula and put them higher, and DFT didn't calculate them, so one may still be lower.", "No lower state came from starting with parallel or opposed spins.", "The band gap is indirect, from a point near k = (0.34, 0.34, 0.14) to a point near k = (0.11, 0.12, 0.02). The least direct gap lies at the zone-boundary point k = (0, 0, 1.5). Here k is in the reciprocal axes of the conventional cell.", "At its size, the gap in r²SCAN+rVV10 is typically 20 to 40% too narrow, by our tests, and can be under half the real one."]}, "run_times": {"relaxation_and_ground_state": ["r²SCAN+rVV10 single point, 3 runs: from 5 s (3 atoms, 196 k-points, spin-polarised) to 10 s (6 atoms, 50 k-points, spin-polarised, light settings) on 4 vCPUs (Intel Xeon), summing to 22 s.", "r²SCAN+rVV10 relaxation, 2 runs (3 atoms): 6 s (196 k-points, 7 steps) and 15 s (722 k-points, 3 steps) on 4 vCPUs (Intel Xeon).", "r²SCAN+rVV10 single point with band energies, 3 runs (3 atoms, 196 k-points): from 4 s (bands at 15 k-points) to 6 s (bands at 40 k-points) on 4 vCPUs (AMD EPYC), summing to 16 s.", "Together these used 3.9 vCPU-minutes."]}}